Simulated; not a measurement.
{"formula": "Zn2O(SO4)", "space_group": "C2/m", "property": "refractive index and optical absorption", "method": {"name": "r²SCAN by independent particles, moved to HSE06's gap, without excitons, local fields, phonons or spin–orbit coupling", "program": "dft", "known_error": "In our tests on 54 crystals with direct gaps over 1.2 eV, it missed the refractive index measured below the gap by 3% on average, while Abbe numbers were about a quarter too high, and absorption near the edge was often only half the measured."}, "notes": ["The remaining notes are on the crystal's structure and ground state.", "The gap in r²SCAN is typically 20 to 30% too narrow, by our tests."], "structure": {"cell": {"a": 9.685, "b": 6.172, "c": 7.626, "beta": 119.27}, "sites": [["Zn", "4e", 0.25, 0.25, 0], ["Zn", "4i", 0.0718, 0, 0.2184], ["S", "4i", 0.3886, 0, 0.6877], ["O", "4i", 0.1539, 0, 0.0294], ["O", "4i", 0.2811, 0, 0.4711], ["O", "4i", 0.3023, 0, 0.8028], ["O", "8j", -0.006, 0.3058, 0.7433]], "relaxed_in": "r²SCAN", "starting_structure": "a calculated one from the Open Quantum Materials Database"}, "values": {"refractive_index_at_long_wavelengths": 1.67, "electronic_permittivity": 2.81, "refractive_index_at_589_nm": 1.69, "refractive_index_at_589_nm_by_polarisation": {"at 11° from c": 1.67, "at 41° from a": 1.7, "along b": 1.7}, "birefringence_at_long_wavelengths": 0.031, "birefringence_at_589_nm": 0.032, "abbe_number": 63, "onset_of_direct_absorption_at_1_per_μm_eV": 6.19, "onset_above_band_gap_eV": 0.8, "onset_of_direct_absorption_at_10_per_μm_eV": 7.22, "direct_absorption_at_589_nm_per_μm": 0, "efficiency_of_an_ideal_solar_cell_0.5_μm_thick_by_direct_absorption_percent": 0.0}, "ground_state": {"method": "r²SCAN", "program": "dft", "energy_above_hull_meV_per_atom": 14, "magnetic_order": "none"}, "notes_on_the_results": {"notes": ["Every transition is moved up by 1.39 eV, which makes the least direct gap 5.45 eV, as in HSE06. The band gap in HSE06 is 5.38 eV, and without phonons nothing is absorbed between the two.", "The transition across r²SCAN's least direct gap, at Γ, is forbidden or nearly so: its Kane energy 2|p|²/m is under 0.01 eV. The first transition at that point whose mean Kane energy is 1 eV or more lies 0.71 eV higher.", "Direct absorption that is under 1 per μm, but can still matter in a thick piece, begins at the least direct gap of 5.45 eV.", "Some polarisation reaches 1 per μm at 6.15 eV, and at 6.57 eV all of them do, a spread of 0.42 eV. The first polarisation lies at 3° from a and the last along b, 90° apart.", "The onsets share the error of HSE06's gap. In our tests on crystals other than halides to which it gave 4 to 6 eV, HSE06 missed 14 measured band gaps by 0.4 eV on average, nearly always too narrow, and 28 edges of absorption by as much, either way."]}, "run_times": {"this_property": ["HSE06 single point with band energies (16 atoms, 36 k-points, bands at 4 k-points): 19 s on 16 vCPUs (AMD EPYC).", "r²SCAN single point with independent-particle optics, 2 runs (16 atoms, 100 k-points): 27 s (1 k-point for the optics, 27 empty bands) and 5.0 min (45 empty bands) on 4 vCPUs (AMD EPYC).", "Together these used 27 vCPU-minutes."]}}